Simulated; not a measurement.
{"step": "Ge• + HF → Ge–F + H", "site": "a dangling bond on Ge, backed by two Si and one Ge", "place": "1.4 Å into the Si₀.₅Ge₀.₅ from interface 1, relaxed Si₀.₅Ge₀.₅(001) under SiO₂", "stack": "SiO₂ on relaxed Si₀.₅Ge₀.₅(001)", "series": ["a molecule that passivates one dangling bond and frees an H atom (at H107, a dangling bond on Ge, backed by two Si and one Ge) in a stack of SiO₂ on relaxed Si₀.₅Ge₀.₅(001), by the molecule", "the step X• + HF → X–F + H (X is the site's own atom), at the dangling bonds in a stack of SiO₂ on relaxed Si₀.₅Ge₀.₅(001)", "X• + HF → X–F + H (X is the site's own atom), at the dangling bond that H107 leaves in a stack of SiO₂ on relaxed Si₀.₇₅Ge₀.₂₅(001), and in stacks of the same bonding, by the channel's share of Ge"], "model": "The clean cell has 212 atoms and is 11.1 × 11.1 Å in the plane. It repeats 18 Å of Si₀.₅Ge₀.₅ and 12 Å of amorphous SiO₂, with no vacuum. In the plane the Si₀.₅Ge₀.₅ has r²SCAN's lattice constant (a = 5.550 Å). The alloy is ordered, but its atoms that bond to the film's anions are all Si, and those that bear H are Ge. Its band edges are those of a 16-atom cell, which in r²SCAN lay within 0.06 eV (about 10% of the gap) of the mean of six random 64-atom ones. The film is one small, fully bonded network of about 2.2 g/cm³, which stands in for the glass. The channel's atoms with one, two and three bonds to O number 5, 2 and 1 at interface 1, and 4, 3 and 2 at interface 2. The cell is one of 48 networks that were annealed by switching bonds under a model of springs, with four H atoms on chosen sorts of site. The learned potential PET-MAD relaxed the lowest, and r²SCAN chose among eight for a low energy, a clean gap, a small field in the channel and a usual density. The cell was aged until 47 anneals and pushes with PET-MAD proposed nothing that r²SCAN put 0.01 eV lower. r²SCAN then relaxed its atoms and its period. A real interface has many local structures, and this is only one.", "method": "Plane-wave PAW DFT in our DFT code, with waves that fade out about a cutoff of 510 eV and end at 561, the one k-point (¼, ¼, ¼) and 0.01 eV of Gaussian smearing. A model of springs sketched routes for this step, with its possible partners and the sides from which they meet. A learned potential followed those, and proposed 4 routes. The meta-GGA r²SCAN took a single point at each one's top, and relaxed the ends of each, with all atoms free in a fixed lattice. It ran a climbing-image nudged elastic band of five inner images on 4 of them, and the one with about the lowest top is given, with a preference for the named bonds and for low ends. The screened hybrid HSE06 then relaxed that route's ends and band again. The values in the double range-separated hybrid HISS and the long-range corrected hybrid LC-ωPBE are single points on HSE06's structures. The values in r²SCAN+rVV10 and the GGA RPBE are single points on r²SCAN's structures. The periodic images of each stage's fitted dipole are removed by this study's own model of layered dielectrics. Every functional's start, top and end were solved with a search for lower electronic states. This is one step at one site of one model, and another mechanism can be lower. The energies have no vibrations, tunnelling or temperature.", "known_errors": "Against 10 measured activation energies of H₂'s reaction with dangling bonds and of the H's loss, with zero-point terms, HSE06 was 0.35 eV off on average (16% of their size). That missed our marks, but beat predicting no change between like cases. The others' mean misses were: HISS 0.36 eV (17%), r²SCAN 0.39 eV (18%). At the Si and Ge of a channel, its barriers counted from H₂ in the gas were on average 0.33 eV too low (21%), and its energies to free an H atom 0.48 eV too high (18%). Some of the measured barriers count from H₂ dissolved in the oxide, which could move that first error by 0.1 eV (6%) either way. Those are all in Si, SiGe, SiC or SiO₂, and no other material's, passivant's or step's energy was checked. In 162 cases drawn at random, a wider search from another seed found a top over 0.1 eV lower in r²SCAN for 11, by up to 1.05 eV (65% of its barrier). In 124 cases, VASP's r²SCAN barrier on the same structures differed by 0.01 eV on average (0.9%). A site alone was relaxed once from the clean stack's structure, with no search for lower forms. ", "notes": ["In HSE06 and r²SCAN the H that is given off ends bonded to Si92, and not as a free atom."], "conventions": "The reaction energy is the end's less the start's. Each is this route's own local minimum, with the reactants or the products side by side, and their lowest form can lie well under it. Atoms keep their numbers in the clean stack, but for added ones and the site's own H, which follow those, and z runs across the layers. Each near atom is given in one periodic image, so a bond may cross the cell's edge. An IAO charge is an atom's charge in our DFT code's intrinsic atomic orbitals.", "bonds_in_HSE06": {"broken": ["Si83–Si92", "F213–H214"], "formed": ["Si92–H214", "Ge100–F213"]}, "barrier_eV": {"HSE06": 1.8, "HISS": 1.99, "LC-ωPBE": 1.93, "r²SCAN": 1.71, "r²SCAN+rVV10": 1.71, "RPBE": 1.53}, "reverse_barrier_eV": {"HSE06": 1.15, "HISS": 1.36, "LC-ωPBE": 1.39, "r²SCAN": 1.2, "r²SCAN+rVV10": 1.2, "RPBE": 0.93}, "reaction_energy_eV": {"HSE06": 0.65, "HISS": 0.63, "LC-ωPBE": 0.54, "r²SCAN": 0.51, "r²SCAN+rVV10": 0.51, "RPBE": 0.61}, "eV over the neutral dangling bond alone and HF in the gas": {"start": {"HSE06": -0.06, "HISS": -0.12, "LC-ωPBE": -0.05, "r²SCAN": -0.25, "r²SCAN+rVV10": -0.4, "RPBE": 0.33}, "top": {"HSE06": 1.74, "HISS": 1.88, "LC-ωPBE": 1.88, "r²SCAN": 1.46, "r²SCAN+rVV10": 1.31, "RPBE": 1.86}, "end": {"HSE06": 0.59, "HISS": 0.51, "LC-ωPBE": 0.49, "r²SCAN": 0.26, "r²SCAN+rVV10": 0.11, "RPBE": 0.93}}, "eV over the neutral passivated site alone and a free H atom": {"start": {"HSE06": -1.49, "HISS": -1.45, "LC-ωPBE": -1.28, "r²SCAN": -1.54, "r²SCAN+rVV10": -1.61, "RPBE": -1.39}, "top": {"HSE06": 0.31, "HISS": 0.54, "LC-ωPBE": 0.65, "r²SCAN": 0.17, "r²SCAN+rVV10": 0.11, "RPBE": 0.14}, "end": {"HSE06": -0.84, "HISS": -0.82, "LC-ωPBE": -0.74, "r²SCAN": -1.03, "r²SCAN+rVV10": -1.09, "RPBE": -0.79}}, "reaction_energy_between_the_separated_parts_eV": {"HSE06": 1.43, "HISS": 1.33, "LC-ωPBE": 1.23, "r²SCAN": 1.29, "r²SCAN+rVV10": 1.2, "RPBE": 1.72}, "agreement_of_the_functionals": {"spread_of_the_barrier": "0.46 eV, or 26% of HSE06's barrier", "all_give_the_reaction_energy_one_sign": true}, "paths": {"HSE06": {"distance_along_it_angstrom": [0.0, 0.89, 1.83, 2.67, 3.58, 4.46, 5.37], "uncorrected_energy_eV": [0.0, 0.11, 0.54, 0.8, 1.8, 0.83, 0.65], "lengths_angstrom": {"Si83–Si92": [2.35, 2.34, 2.34, 2.34, 2.38, 2.49, 3.0], "Si92–H214": [3.62, 3.35, 2.72, 2.35, 1.81, 1.54, 1.51], "Ge100–F213": [3.08, 2.8, 2.81, 2.75, 1.97, 1.76, 1.77], "F213–H214": [0.95, 0.94, 0.92, 0.93, 1.24, 2.29, 2.79]}}, "r²SCAN": {"distance_along_it_angstrom": [0.0, 0.92, 1.83, 2.6, 3.48, 4.35, 5.25], "uncorrected_energy_eV": [0.0, 0.12, 0.55, 0.8, 1.71, 0.68, 0.51], "lengths_angstrom": {"Si83–Si92": [2.35, 2.35, 2.35, 2.34, 2.39, 2.5, 2.99], "Si92–H214": [3.64, 3.34, 2.75, 2.37, 1.83, 1.54, 1.52], "Ge100–F213": [3.1, 2.79, 2.78, 2.73, 1.99, 1.77, 1.77], "F213–H214": [0.95, 0.95, 0.93, 0.94, 1.23, 2.29, 2.79]}}}, "hydrogen's_vibrations_in_r²SCAN": {"moving_atoms_with_all_others_held": ["H214"], "harmonic_modes_per_cm": {"start": [684, 846, 3239], "top": ["1178i", 628, 936], "end": [594, 703, 1981]}, "zero_point_energy_to_add_eV": {"barrier": {"H": -0.199, "D": -0.141}, "reverse_barrier": {"H": -0.106, "D": -0.075}, "reaction_energy": {"H": -0.092, "D": -0.065}}}, "rates": {"about": "Estimates as (kT/h) exp(−barrier/kT), with any zero-point term above, and with no entropy or tunnelling. They are for atoms that already lie as at that end, so the supply of a reactant isn't in them. A barrier under 0.15 eV has none, nor has a path with no top between its ends, or an end that is held or that lies over a dip. The isotope ratio is from the harmonic partition functions of the modes above. An error of 0.1 eV is a factor of 18 at 125 °C, and of 6 at 400 °C.", "forward at 125 °C": {"log10_per_second": {"HSE06": -7.3, "HISS": -9.8, "LC-ωPBE": -9.0, "r²SCAN": -6.2, "r²SCAN+rVV10": -6.2, "RPBE": -3.9}, "spread_in_decades": 5.9, "rate_over_that_with_D_for_every_moving_H": 5.4}, "forward at 400 °C": {"log10_per_second": {"HSE06": 1.2, "HISS": -0.3, "LC-ωPBE": 0.2, "r²SCAN": 1.8, "r²SCAN+rVV10": 1.8, "RPBE": 3.2}, "spread_in_decades": 3.5, "rate_over_that_with_D_for_every_moving_H": 2.8}, "reverse at 125 °C": {"log10_per_second": {"HSE06": -0.3, "HISS": -3.0, "LC-ωPBE": -3.3, "r²SCAN": -0.9, "r²SCAN+rVV10": -0.9, "RPBE": 2.5}, "spread_in_decades": 5.8, "rate_over_that_with_D_for_every_moving_H": 2.6}, "reverse at 400 °C": {"log10_per_second": {"HSE06": 5.3, "HISS": 3.8, "LC-ωPBE": 3.5, "r²SCAN": 5.0, "r²SCAN+rVV10": 5.0, "RPBE": 7.0}, "spread_in_decades": 3.5, "rate_over_that_with_D_for_every_moving_H": 1.9}}, "electrons_in_HSE06": {"gap of Si₀.₅Ge₀.₅, eV": 0.93, "start": {"iao_charges": {"F213": -0.51, "H214": 0.45, "Ge100": -0.02}, "hirshfeld_spins": {"Ge100": 0.5}, "localised orbitals over the valence edge of Si₀.₅Ge₀.₅": [{"eV": -0.19, "spin": "up", "filling": 1.0, "largest_shares": {"Ge100": 0.38, "Ge93": 0.07}}, {"eV": 1.06, "spin": "down", "filling": 0.0, "largest_shares": {"Ge100": 0.27, "Si92": 0.06, "Ge93": 0.05, "Si97": 0.04}}]}, "top": {"iao_charges": {"F213": -0.47, "H214": 0.23, "Ge100": 0.28}, "hirshfeld_spins": {"Ge100": 0.17, "H214": 0.1, "Si99": 0.09, "Si92": 0.09}, "localised orbitals over the valence edge of Si₀.₅Ge₀.₅": [{"eV": 0.68, "spin": "up", "filling": 1.0, "largest_shares": {"Ge100": 0.16, "H214": 0.12, "Si99": 0.09, "Si83": 0.07}}]}, "end": {"iao_charges": {"F213": -0.53, "H214": -0.08, "Ge100": 0.46}, "hirshfeld_spins": {"Si83": 0.4, "Si92": 0.08}}}, "ends_in_HSE06": {"start": [{"atom": "F213", "bonds_angstrom": {"H214": 0.948}}, {"atom": "H214", "bonds_angstrom": {"F213": 0.948}}, {"atom": "Ge100", "bonds_angstrom": {"Si92": 2.373, "Si97": 2.437, "Ge93": 2.444}, "bond_angles_degrees": [101.3, 109.0, 118.5]}], "end": [{"atom": "F213", "bonds_angstrom": {"Ge100": 1.769}}, {"atom": "H214", "bonds_angstrom": {"Si92": 1.514}}, {"atom": "Ge100", "bonds_angstrom": {"F213": 1.769, "Si92": 2.363, "Si97": 2.429, "Ge93": 2.459}, "bond_angles_degrees": [93.6, 95.6, 110.8, 115.5, 116.5, 120.9]}]}, "near_atoms_in_HSE06_angstrom": {"start": {"H214": [-1.29, 0.06, 1.85], "F213": [-0.72, 0.78, 2.09], "Si92": [-0.59, -0.15, -1.7], "Ge100": [0.54, 1.63, -0.59], "Si99": [-2.42, -0.93, -0.4], "O182": [-2.21, -1.06, 1.29], "O201": [3.16, -0.21, 0.87], "Ge84": [0.86, -1.57, -2.97], "Si97": [-1.21, 3.32, -0.5], "O156": [1.92, 0.99, 2.9], "O195": [-1.44, 3.3, 1.14], "O189": [0.07, -3.6, 0.92], "Si83": [-1.8, 1.22, -3.17], "O185": [0.72, -1.22, 3.67], "Ge95": [2.3, -2.83, -1.49], "Si103": [3.73, -1.34, -0.18], "Ge93": [2.52, 2.59, -1.65], "Si123": [3.34, 0.43, 2.35], "Si113": [-2.92, -2.06, 2.38], "Si124": [1.13, 0.28, 4.13], "O183": [1.09, 3.94, 1.33], "Si117": [-0.32, 3.97, 2.11], "Si98": [1.01, -4.41, -0.2], "O203": [-0.13, 1.08, 4.73], "O154": [-4.5, 1.19, 1.03], "O190": [-2.56, -1.57, 3.86], "O165": [-0.04, 3.39, 3.57], "Ge82": [1.04, 4.02, -3.02], "Si132": [-0.69, 2.59, 4.8]}, "top, those over 0.1 Å from the start": {"H214": [0.0, 0.0, 0.0], "F213": [0.45, 0.86, 0.77], "Ge100": [0.5, 1.8, -0.97], "O195": [-1.38, 3.2, 1.13], "Ge93": [2.62, 2.67, -1.65], "O203": [-0.18, 1.06, 4.61]}, "end, those over 0.1 Å from the start": {"H214": [0.42, -1.16, -0.16], "F213": [0.43, 1.34, 1.06], "Si92": [-0.33, -0.45, -1.27], "Ge100": [0.43, 1.7, -0.67], "O182": [-2.3, -1.01, 1.31], "Si97": [-1.29, 3.42, -0.56], "O156": [2.0, 1.0, 3.01], "O183": [1.03, 4.01, 1.24]}}, "other_routes_in_r²SCAN": ["Its top lies 0.35 eV under the given one's, and in it Si83–Si92 also breaks, Si92–F213 also forms and Ge100–F213 doesn't change as named.", "Its top lies 0.02 eV over the given one's.", "Its top lies 0.04 eV over the given one's."], "run_times": ["r²SCAN relaxation in our DFT code (212 atoms): 49 s on 16 vCPUs (AMD EPYC).", "r²SCAN single point with a search for lower states in our DFT code, 6 runs (211 to 213 atoms): 141 to 255 s each on 16 vCPUs (AMD EPYC).", "sketches of the reaction's routes from a model of springs: 3 s on 2 vCPUs (Intel Xeon).", "searches for saddles and their ends with a learned potential, and not DFT (213 atoms): 49 s on one shared H100.", "r²SCAN single point in our DFT code, 4 runs (213 atoms): 116 to 180 s each on 16 vCPUs (Intel Xeon, Intel Xeon 6975P-C).", "r²SCAN relaxation of a reaction's end in our DFT code, 10 runs (211 to 213 atoms): 71 to 535 s each on 16 vCPUs (AMD EPYC, AMD EPYC 9755, Intel Xeon, Intel Xeon 6975P-C).", "r²SCAN elastic band in our DFT code, 4 runs (213 atoms): 1,120 to 5,162 s each on 32 vCPUs (AMD EPYC, Intel Xeon).", "HSE06 relaxation in our DFT code (212 atoms): 384 s on 16 vCPUs (AMD EPYC).", "HSE06 single point with a search for lower states in our DFT code, 5 runs (212 to 213 atoms): 33 to 49 s each on one H100.", "HSE06 relaxation of a reaction's end in our DFT code, 2 runs (213 atoms): 946 to 1,425 s each on 16 vCPUs (Intel Xeon, Intel Xeon Platinum 8124M).", "HSE06 elastic band in our DFT code (213 atoms): 6,036 s on 32 vCPUs (AMD EPYC).", "HSE06 relaxation of a reaction's end in our DFT code (211 atoms): 22 s on one H200.", "HSE06 single point with a search for lower states in our DFT code (211 atoms): 31 s on one H200.", "HSE06 relaxation of a reaction's end in our DFT code (212 atoms): 14 s on one H100.", "HISS single point with a search for lower states in our DFT code, 4 runs (212 to 213 atoms): 48 to 63 s each on one H100.", "HISS single point with a search for lower states in our DFT code, 2 runs (211 to 212 atoms): 48 to 56 s each on one H200.", "RPBE single point with a search for lower states in our DFT code, 6 runs (211 to 213 atoms): 74 to 180 s each on 16 vCPUs (AMD EPYC, Intel Xeon).", "r²SCAN+rVV10 single point with a search for lower states in our DFT code, 6 runs (211 to 213 atoms): 106 to 522 s each on 16 vCPUs (AMD EPYC, Intel Xeon).", "LC-ωPBE single point with a search for lower states in our DFT code, 4 runs (212 to 213 atoms): 68 to 123 s each on one H100.", "LC-ωPBE single point with a search for lower states in our DFT code, 2 runs (211 to 212 atoms): 66 to 68 s each on one H200.", "r²SCAN displacements of hydrogen in our DFT code, 3 runs (213 atoms): 478 to 949 s each on 16 vCPUs (AMD EPYC, Intel Xeon)."]}